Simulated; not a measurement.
{"formula": "Ba3Zn3Bi", "space_group": "P6_3/m", "property": "optical response and colour of a metal", "method": {"name": "r²SCAN", "program": "dft", "known_error": "In our tests on 21 metals, its reflectance near 633 nm missed the measured one by 4 percentage points in the median, but by 19 to 28 in copper, TiN and AuAl₂, and in an earlier test by 38 in VN."}, "notes": ["The spectrum is that of independent particles, without local fields or spin–orbit coupling. The free electrons' damping isn't calculated, but taken as 0.1 eV. The transitions between bands are smeared by 0.1 eV, and their lifetimes, which would smooth peaks and dips, are left out.", "A reflectance is a flat surface's at normal incidence, and the colour is that of its mirror reflection in daylight. They and ε are means over polarisations. The film is free-standing and has that mean ε, and the sunlight is AM1.5G. The sphere is far smaller than the wavelength, and a value for a range is a mean over photon energy. The dip is the lowest clear local minimum from 390 to 750 nm, and its place is only rough.", "The lowest plasmon is taken as the first energy at which ε₁ rises through zero with an ε₂ under 2, or under 5 if that zero is sharp. The strongest peak of energy loss can lie far higher. Over 8 eV ε₁ often grazes zero, so the plasmon can be many eV wide, and another zero could have counted. Its energy hasn't been tested against measurement."], "caution": "Some of these results are doubtful; see the notes after them.", "values": {"unscreened_plasma_energy_of_free_electrons_eV": 2.21, "least_unscreened_plasma_energy_over_polarisations_eV": 0.64, "polarisation_of_plasmon_and_onset": "along c", "lowest_plasmon_eV": 9.43, "interband_onset_eV": null, "reflectance_percent": {"450 nm": 50, "550 nm": 44, "633 nm": 44, "650 nm": 45}, "permittivity_at_633_nm": {"ε1": 2.1, "ε2": 13}, "dip_in_reflectance": {"wavelength_nm": 580, "reflectance_percent": 43}, "interband_ε2": {"0.5 eV": 12, "0.75 eV": 23, "1 eV": 28, "1.25 eV": 18, "1.5 eV": 14, "2 eV": 13, "3 eV": 9.1, "5 eV": 4.7}, "colour_CIELAB": {"L*": 72, "a*": 1, "b*": -5, "C*": 5}, "sunlight_absorbed_by_an_opaque_piece_percent": 50, "daylight_through_a_10_nm_film_percent": 34, "width_of_hyperbolic_range_eV": 0.41, "absorption_of_a_small_sphere_in_water_um2_per_um3": {"400 to 700 nm": 21, "700 to 1350 nm": 7.6}, "mean_interband_ε2_from_800_to_2500_nm": 20}, "structure": {"cell": {"a": 10.95, "c": 4.706}, "sites": [["Ba", "6h", 0.4082, 0.0998, 0.25], ["Zn", "6h", 0.0274, 0.877, 0.25], ["Bi", "2c", "1/3", "2/3", 0.25]], "relaxed_in": "r²SCAN", "starting_structure": "a calculated one from the Alexandria database"}, "ground_state": {"method": "r²SCAN", "program": "dft", "energy_above_hull_meV_per_atom": 86, "magnetic_order": "none"}, "notes_on_the_results": {"notes": ["The free electrons' plasma energy is 2.21 eV (0.6 across c and 3.7 along c). The plasmon is given for light polarised along c, where the crystal conducts best. That polarisation's ε₁ first rises through zero at 0.85 eV, but with an ε₂ of 22 that is too damped to count as a plasmon. The lowest zero that is sharp, or has little loss, is the plasmon at 9.43 eV. By axis, the lowest plasmons are: 3.53 eV across c and none under 8 eV (a zero at 0.85 eV is too damped) along c.", "Up to 8 eV, the mean ε₂ of the transitions between bands has local peaks of 29 at 1.0 eV and 8.4 at 4.0 eV. For light polarised along c, the ε₂ of the transitions between bands is already over 1 at 0.3 eV, the lowest energy that is looked at, so no onset is given. A clear window, in which it stays under 1 just above the plasmon, is looked for only where the plasmon lies under 5 eV.", "At 633 nm, by axis, ε is 3.6 + 15i across c and −0.86 + 9.3i along c.", "Between 0.5 and 5 eV, a small sphere of it in water absorbs with its most prominent peak at 3.40 eV, where its cross-section for each volume is 68 μm² per μm³ and ε is −1.8 + 4.5i. By 5 eV that cross-section has risen further, to 93. The sphere's plasmon needs ε₁ near −3.5 and a small ε₂.", "From 0.3 eV, the lowest energy that is looked at, to 0.71 eV the crystal is hyperbolic: ε₁ is negative for one polarisation and positive for another, and in both larger in size than ε₂. The loss matters least at 0.48 eV, where ε is 28 + 12i across c and −71 + 23i along c. Its upper end is set by the negative ε₁, and just beyond it ε is −13 + 15i along c.", "Its free electrons move almost only along one direction. Such a metal often opens a gap by a Peierls distortion, which needs a larger cell or less symmetry than the relaxation allows."]}, "run_times": {"this_property": ["r²SCAN single point with independent-particle optics (14 atoms, 144 k-points, 243 bands, k·p interpolation between the k-points): 3.9 min on 4 vCPUs (Intel Xeon)."]}}